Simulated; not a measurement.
{"formula": "Fr2NaGa3F12", "space_group": "R-3m", "property": "electric field gradients and quadrupole couplings", "method": {"name": "r²SCAN", "program": "dft", "known_error": "In our tests on 74 crystals, 83 quadrupole couplings of various elements lay typically 10% from the measured ones, and within 25% four times in five, though small ones can be far off."}, "notes": ["The gradients are for atoms at rest. Vzz is the tensor's principal value of largest size. A coupling is the size of eQVzz/h, for the isotope's tabulated quadrupole moment Q (Stone, IAEA, INDC(NDS)-0833, 2021). A site's number counts its element's sites in the structure's order.", "We haven't compared a gradient at Fr with measurement, so the known error doesn't cover it.", "The values leave out spin–orbit coupling.", "The remaining notes are on the crystal's structure and ground state.", "Nearly all the compounds of Fr from which the hull is built are copies of like elements' compounds, so a missing competing phase is likelier than usual.", "The gap of a halide in r²SCAN is typically 25 to 35% too narrow, by our tests."], "structure": {"cell": {"a": 7.341, "c": 18.431}, "sites": [["Fr", "6c", 0, 0, 0.3776], ["Na", "3a", 0, 0, 0], ["Ga", "9d", 0.5, 0, 0.5], ["F", "18h", 0.1272, 0.8728, 0.1771], ["F", "18h", 0.1488, 0.8512, 0.9318]], "relaxed_in": "r²SCAN", "starting_structure": "a guess, made by putting other elements into another crystal's structure, with its cell estimated from like compounds, by learned potentials and a fit to DFT's volumes"}, "values": {"sites": {"Fr": {"Vzz_1e21_V_per_m2": -1.05, "asymmetry": 0.0}, "Na": {"Vzz_1e21_V_per_m2": 0.144, "asymmetry": 0.0, "isotope": "23Na", "quadrupole_coupling_size_MHz": 0.362, "highest_NQR_line_MHz": 0.181}, "Ga": {"Vzz_1e21_V_per_m2": -8.79, "asymmetry": 0.05, "Vzz_axis": "towards a neighbouring F", "isotope": "69Ga", "quadrupole_coupling_size_MHz": 36.3, "highest_NQR_line_MHz": 18.2}, "F1": {"Vzz_1e21_V_per_m2": 11.9, "asymmetry": 0.35}, "F2": {"Vzz_1e21_V_per_m2": 10.4, "asymmetry": 0.04}}}, "ground_state": {"method": "r²SCAN", "program": "dft", "energy_above_hull_meV_per_atom": 0, "magnetic_order": "none"}, "notes_on_the_results": {"notes": ["Among the atoms of Ga, Vzz lies along 3 different directions.", "By Löwdin's projections, Ga's p orbital along the axis of Vzz holds 0.38 electrons, and the two across it 0.37 each on average. These counts move charge from anions to cations, so they compare only between sites with like neighbours, and to about 0.03 electron. In our tests an imbalance of under 0.2 electron followed the gradient poorly."]}, "run_times": {"this_property": ["r²SCAN single point with electric field gradients (18 atoms, 5×5×5 k-mesh): 20 s on 4 vCPUs (Intel Xeon).", "r²SCAN single point (18 atoms, 5×5×5 k-mesh): 24 s on 4 vCPUs (Intel Xeon).", "Together these used 2.9 vCPU-minutes."]}}